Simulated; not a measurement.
{"material": "amorphous SiO₂/largely crystalline HfO₂ with an oxide layer of 50% Ge and 50% In", "family": "dipole layers between amorphous silica and largely crystalline hafnia", "design": {"dopant": "In", "codopant": "Ge", "share": 50}, "added_cations_1e14_per_cm2": {"Ge": 3.63, "In": 3.63}, "method": "Learned potentials made this structure. NEP89 quenched the two films, and PET-MAD relaxed them, and then, with every mass set to 25 u, melted the middle of the stack at 5000 K, held it at 3200 K for 4.5 ps, cooled it to 1400 K in 9 ps and then to 100 K, and relaxed it. r²SCAN at 500 eV (PAW, Γ point, dipole correction) then relaxed it for up to 12 steps, towards 0.12 eV/Å. Atoms tagged 0 stayed where the potentials put them, and those tagged 2 moved as one body. The undoped stacks' and crystalline oxides' values were calculated beforehand in the DFT code, with the same PAW files. A threshold shift is the vacuum step of a blank, which is the same stack with a layer of HfO₂, less this stack's.", "check_against_measurements": "This method missed its check: for six elements, differences between mean shifts were 0.32 V off, where 0.25 was allowed and predicting no change gives 0.44. That supports a large change's direction, and not its size. The other quantities are unchecked. No measured shift was compared for Ge. No measured shift was compared for In.", "limits": "There is no silicon channel, gate metal or fixed charge, and the layer was put at the interface by hand. The potentials have no explicit long-range electrostatics. PET-MAD's energies favour large dipoles more than r²SCAN's do, so it probably exaggerates differences between layers. The slab's free faces can set its gap. The melt's height is fixed by an assumed volume for each oxide, which the added thickness mostly repeats.", "note": "This is one small glass. Its step scatters from glass to glass by 0.6 to 1.2 V, depending on the layer, so only the mean of many is a prediction. A state's shares are as the DFT code divides it among the atoms, and another division would give other shares.", "zero_of_the_shifts": "The blank only adds HfO₂ to HfO₂, which should shift nothing, yet its vacuum step lies 0.26 ± 0.05 V from that of the stack with no layer, for an unknown cause. So the zero of these shifts is unsure by about that much, and those from the blank were mostly more negative than the measured ones. This layer's mean shift is negative from the blank and positive from the stack with no layer, so the calculation doesn't show which way it moves a threshold.", "threshold_shift_of_all_cells_V": {"mean": -0.031, "standard_error": 0.067, "cells": 126, "mean_from_the_stack_with_no_layer": 0.234}, "r2SCAN": {"vacuum_step_hafnia_less_silica_eV": -1.802, "slab_gap_eV": 3.457, "highest_filled_state_shares": {"Si": 0.01, "O": 0.94, "Hf": 0.04, "Ge": 0.0, "In": 0.0}, "lowest_empty_state_shares": {"Si": 0.04, "O": 0.55, "Hf": 0.15, "Ge": 0.03, "In": 0.24}, "threshold_shift_V": 0.642, "largest_force_left_eV_per_angstrom": 0.178, "dopants": {"Ge": {"effective_coordination_number": 4.19, "oxygen_bond_angstrom": 1.769, "share_of_its_oxygens_on_Si": 0.25, "share_of_its_oxygens_on_Hf": 0.56}, "In": {"effective_coordination_number": 3.93, "oxygen_bond_angstrom": 2.078, "share_of_its_oxygens_on_Si": 0.69, "share_of_its_oxygens_on_Hf": 0.31}}, "Si_O_Si_bridges": 40, "oxygens_on_one_Si": 16, "O_O_bonds": 0}, "structure_from_the_learned_potentials": {"cell_angstrom": [10.5, 10.5, 30.0], "elements": "Si Si O O Si O Si O Si Si O O O O O O Si O O Si O O Si O O O O O Si O O O O Si O O Si Si O O Si O Si Si O O Si Si O O O O O O Si O O O O O O O Si O O Si O Si Si O O Si O O O O O O Hf O Hf O O O Hf O O O O O O O Hf O O Hf O O O Hf O Hf Hf Hf Hf O Hf O Hf Hf O Hf O O O O O Hf O O Hf Hf O O Hf Hf O O O O O O O O O Hf Hf O O O Hf O Hf Hf O O O Ge O O O O Ge In O O O Ge In O In O Ge In O O", "tags": "0101000011100001110111100100111111100110000111000101011000111001111011102221111221112111112212221111212212212112212121122121211112111222112111121111111111111111111111", "positions_angstrom": [[4.026, 0.804, 6.438], [7.134, 7.155, 11.741], [7.85, 9.579, 5.592], [7.709, 6.581, 10.296], [6.425, 9.243, 6.35], [7.815, 1.216, 8.806], [9.622, 6.257, 6.267], [5.628, 2.714, 9.085], [4.241, 7.583, 12.606], [1.852, 3.317, 10.457], [4.682, 7.34, 16.349], [0.784, 2.546, 5.747], [5.471, 4.987, 5.798], [0.204, 5.222, 5.567], [9.85, 6.064, 7.886], [4.395, 9.233, 12.908], [7.189, 2.538, 9.557], [2.014, 9.949, 9.836], [6.724, 6.075, 7.859], [7.045, 5.464, 9.321], [1.476, 6.472, 9.114], [3.347, 3.962, 10.345], [9.322, 5.164, 16.916], [9.876, 7.841, 5.92], [8.093, 5.905, 5.758], [2.841, 7.318, 11.754], [2.8, 4.302, 5.686], [1.184, 4.244, 7.76], [5.434, 4.89, 14.029], [7.342, 2.351, 11.166], [0.062, 8.288, 11.614], [1.99, 1.985, 9.571], [8.814, 3.604, 16.964], [4.633, 4.004, 9.388], [5.62, 5.109, 10.026], [3.598, 0.368, 7.972], [8.024, 10.09, 8.715], [9.223, 9.259, 11.618], [2.868, 7.749, 14.121], [4.524, 2.376, 6.282], [1.084, 0.961, 6.05], [5.212, 10.276, 5.966], [9.383, 9.387, 6.162], [4.641, 0.176, 13.532], [7.517, 6.059, 12.867], [1.704, 2.996, 12.035], [1.238, 4.073, 6.148], [2.177, 0.593, 8.76], [4.113, 4.438, 7.939], [1.564, 3.078, 14.68], [6.049, 7.687, 5.951], [4.7, 6.174, 13.372], [2.629, 0.649, 5.57], [8.587, 9.631, 10.164], [6.706, 2.25, 12.657], [6.734, 9.429, 7.952], [9.28, 9.691, 7.767], [1.032, 0.646, 7.638], [7.854, 4.014, 9.185], [0.534, 4.261, 10.091], [9.575, 0.104, 12.478], [10.432, 10.447, 5.469], [4.257, 4.004, 6.382], [5.585, 1.084, 12.579], [8.14, 6.299, 16.91], [9.349, 1.243, 13.607], [7.781, 1.628, 13.726], [0.467, 5.274, 8.78], [0.835, 3.607, 13.256], [7.998, 8.45, 12.29], [10.008, 0.688, 15.047], [6.55, 6.152, 6.265], [5.357, 9.752, 23.719], [7.822, 8.333, 22.377], [2.807, 9.876, 23.832], [10.011, 5.3, 15.491], [8.752, 1.264, 18.041], [10.494, 1.067, 21.796], [1.766, 6.274, 18.295], [10.33, 9.904, 23.875], [9.658, 1.33, 23.523], [3.614, 2.979, 20.349], [0.084, 8.285, 21.874], [7.398, 4.704, 19.371], [9.425, 4.667, 23.39], [5.583, 7.558, 11.572], [5.956, 2.49, 19.64], [0.97, 9.88, 20.1], [3.001, 7.846, 18.683], [0.039, 4.68, 21.752], [2.918, 6.534, 23.76], [7.846, 4.481, 22.206], [4.492, 1.115, 20.029], [0.422, 2.992, 23.669], [8.291, 6.359, 23.85], [6.578, 9.938, 22.15], [6.207, 10.152, 20.069], [4.408, 10.04, 17.851], [5.31, 4.977, 21.67], [2.281, 9.818, 18.432], [5.386, 1.277, 21.914], [4.919, 8.368, 19.461], [4.061, 8.216, 23.271], [1.751, 2.988, 22.143], [7.504, 10.009, 18.189], [2.574, 8.243, 21.857], [1.463, 9.939, 22.226], [2.997, 4.707, 18.784], [4.113, 1.03, 23.523], [10.111, 1.074, 19.592], [0.602, 5.169, 13.064], [9.484, 8.008, 23.427], [0.231, 6.419, 23.732], [5.373, 8.071, 21.536], [2.652, 4.781, 21.916], [8.899, 2.757, 19.941], [5.639, 1.72, 24.531], [6.102, 6.218, 17.197], [3.603, 9.827, 20.191], [8.509, 2.939, 24.232], [6.788, 6.308, 22.333], [9.226, 4.799, 20.093], [7.897, 0.849, 22.802], [1.014, 2.706, 20.13], [4.181, 4.917, 23.425], [10.443, 9.225, 16.195], [8.889, 9.821, 19.733], [2.184, 9.21, 16.36], [2.008, 6.424, 16.371], [3.338, 2.994, 23.594], [0.567, 0.388, 17.713], [5.162, 6.36, 19.159], [6.148, 3.696, 13.127], [5.41, 6.746, 23.707], [2.592, 1.125, 22.002], [1.545, 6.443, 22.162], [7.405, 2.866, 18.323], [8.695, 6.716, 20.58], [5.87, 4.272, 24.211], [5.731, 4.244, 17.656], [5.014, 4.4, 19.62], [6.418, 1.131, 17.314], [10.019, 8.104, 19.87], [6.699, 2.786, 23.292], [1.26, 3.303, 17.476], [10.184, 5.388, 18.318], [3.34, 1.156, 13.759], [4.898, 0.636, 16.557], [2.884, 1.337, 18.702], [9.981, 2.706, 13.322], [4.159, 4.05, 14.652], [6.529, 8.236, 18.194], [3.259, 2.588, 14.781], [10.439, 2.152, 16.486], [0.36, 8.135, 18.008], [8.61, 9.281, 16.76], [10.165, 7.96, 14.653], [2.266, 3.015, 18.896], [1.691, 8.067, 10.214], [0.985, 6.619, 20.188], [8.514, 6.376, 14.561], [5.299, 10.425, 15.027], [3.07, 7.706, 15.842], [1.1, 7.125, 13.241], [6.427, 5.432, 15.218], [3.746, 1.937, 16.348]]}, "structure_after_r2SCAN": {"cell_angstrom": [10.5, 10.5, 30.0], "elements": "Si Si O O Si O Si O Si Si O O O O O O Si O O Si O O Si O O O O O Si O O O O Si O O Si Si O O Si O Si Si O O Si Si O O O O O O Si O O O O O O O Si O O Si O Si Si O O Si O O O O O O Hf O Hf O O O Hf O O O O O O O Hf O O Hf O O O Hf O Hf Hf Hf Hf O Hf O Hf Hf O Hf O O O O O Hf O O Hf Hf O O Hf Hf O O O O O O O O O Hf Hf O O O Hf O Hf Hf O O O Ge O O O O Ge In O O O Ge In O In O Ge In O O", "tags": "0101000011100001110111100100111111100110000111000101011000111001111011102221111221112111112212221111212212212112212121122121211112111222112111121111111111111111111111", "positions_angstrom": [[4.026, 0.804, 6.438], [7.057, 6.944, 11.751], [7.85, 9.579, 5.592], [7.716, 6.464, 10.319], [6.425, 9.243, 6.35], [7.815, 1.216, 8.806], [9.622, 6.257, 6.267], [5.628, 2.714, 9.085], [4.133, 7.33, 12.457], [1.811, 3.311, 10.469], [4.174, 7.017, 16.454], [0.784, 2.546, 5.747], [5.471, 4.987, 5.798], [0.204, 5.222, 5.567], [9.85, 6.064, 7.886], [4.173, 8.953, 12.813], [7.154, 2.49, 9.584], [2.016, 9.95, 9.845], [6.724, 6.075, 7.859], [7.03, 5.404, 9.303], [1.498, 6.458, 9.084], [3.328, 3.912, 10.371], [8.745, 4.749, 16.906], [9.876, 7.841, 5.92], [8.093, 5.905, 5.758], [2.694, 7.124, 11.668], [2.8, 4.302, 5.686], [1.184, 4.244, 7.76], [4.97, 4.56, 13.937], [7.151, 2.165, 11.177], [-0.033, 8.183, 11.523], [1.952, 1.973, 9.595], [8.252, 3.188, 16.972], [4.607, 3.977, 9.388], [5.599, 5.084, 10.008], [3.598, 0.368, 7.972], [8.024, 10.09, 8.715], [9.087, 9.095, 11.585], [2.565, 7.545, 14.162], [4.524, 2.376, 6.282], [1.084, 0.961, 6.05], [5.212, 10.276, 5.966], [9.383, 9.387, 6.162], [4.318, -0.099, 13.454], [7.314, 5.824, 12.888], [1.546, 3.052, 12.054], [1.238, 4.073, 6.148], [2.177, 0.593, 8.76], [4.113, 4.438, 7.939], [1.134, 2.796, 14.605], [6.049, 7.687, 5.951], [4.413, 5.91, 13.227], [2.629, 0.649, 5.57], [8.464, 9.527, 10.156], [6.409, 2.022, 12.615], [6.734, 9.429, 7.952], [9.28, 9.691, 7.767], [1.032, 0.646, 7.638], [7.846, 3.957, 9.244], [0.508, 4.278, 10.093], [9.381, -0.074, 12.458], [10.432, 10.447, 5.469], [4.257, 4.004, 6.382], [5.292, 0.848, 12.561], [7.629, 5.898, 16.812], [9.058, 1.069, 13.547], [7.489, 1.426, 13.688], [0.467, 5.274, 8.78], [0.488, 3.448, 13.211], [7.93, 8.224, 12.29], [9.642, 0.505, 14.997], [6.55, 6.152, 6.265], [4.695, 9.316, 23.68], [7.161, 7.897, 22.337], [2.145, 9.44, 23.793], [9.638, 4.748, 15.594], [8.132, 0.845, 18.042], [9.826, 0.649, 21.753], [1.192, 5.83, 18.23], [9.668, 9.468, 23.836], [8.997, 0.893, 23.483], [3.052, 2.535, 20.305], [-0.574, 7.846, 21.836], [6.816, 4.333, 19.304], [8.764, 4.231, 23.35], [5.514, 7.355, 11.535], [5.449, 2.123, 19.718], [0.363, 9.455, 20.072], [2.406, 7.432, 18.653], [-0.598, 4.251, 21.725], [2.256, 6.097, 23.72], [7.185, 4.045, 22.166], [3.986, 0.696, 19.916], [-0.24, 2.556, 23.629], [7.63, 5.923, 23.811], [5.916, 9.501, 22.11], [5.631, 9.73, 20.021], [3.846, 9.616, 17.762], [4.658, 4.545, 21.648], [1.717, 9.426, 18.437], [4.724, 0.841, 21.874], [4.354, 7.93, 19.367], [3.4, 7.78, 23.231], [1.09, 2.552, 22.104], [6.948, 9.583, 18.096], [1.912, 7.806, 21.817], [0.801, 9.503, 22.186], [2.457, 4.346, 18.825], [3.452, 0.593, 23.484], [9.484, 0.652, 19.56], [0.115, 5.042, 13.143], [8.822, 7.572, 23.388], [-0.43, 5.983, 23.692], [4.71, 7.653, 21.492], [1.99, 4.345, 21.876], [8.325, 2.362, 19.91], [4.977, 1.284, 24.491], [5.606, 5.779, 17.125], [3.042, 9.433, 20.124], [7.847, 2.503, 24.192], [6.126, 5.872, 22.293], [8.619, 4.395, 20.056], [7.235, 0.413, 22.762], [0.448, 2.248, 20.071], [3.519, 4.48, 23.385], [9.949, 8.913, 16.187], [8.303, 9.371, 19.652], [1.656, 8.868, 16.379], [1.539, 6.057, 16.332], [2.676, 2.557, 23.554], [0.002, 0.055, 17.692], [4.627, 5.948, 19.155], [5.814, 3.455, 13.046], [4.748, 6.309, 23.667], [1.93, 0.688, 21.962], [0.883, 6.007, 22.122], [6.803, 2.453, 18.299], [8.105, 6.302, 20.563], [5.208, 3.836, 24.171], [5.154, 3.794, 17.643], [4.447, 4.004, 19.592], [5.775, 0.756, 17.363], [9.428, 7.667, 19.811], [6.037, 2.35, 23.252], [0.79, 3.049, 17.48], [9.586, 5.01, 18.313], [2.942, 0.798, 13.592], [4.309, 0.267, 16.506], [2.383, 0.952, 18.579], [9.672, 2.509, 13.106], [3.612, 3.717, 14.31], [6.035, 7.801, 18.178], [2.805, 2.233, 14.606], [9.997, 1.891, 16.487], [-0.221, 7.762, 17.936], [8.076, 8.959, 16.624], [9.951, 7.656, 14.584], [1.746, 2.614, 18.9], [1.646, 8.076, 10.15], [0.4, 6.207, 20.131], [8.713, 5.953, 14.275], [4.873, 10.147, 14.983], [2.586, 7.379, 15.878], [0.961, 6.983, 13.088], [5.765, 4.992, 15.254], [3.226, 1.608, 16.199]]}, "run_times": ["melt and quench of 2 cells with the learned potential PET-MAD, 64 runs (166 atoms): 2,093 to 8,731 s each on 4 vCPUs (AMD EPYC, Intel Xeon).", "r²SCAN relaxation, 128 runs (166 atoms): 123 to 1,197 s each on 16 vCPUs (AMD EPYC, Intel Xeon).", "HSE06 single point, 4 runs (166 atoms): 577 to 977 s each on 16 vCPUs (AMD EPYC, Intel Xeon)."]}